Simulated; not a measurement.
{"formula": "Nb2Fe3Zn", "space_group": "P6_3/mmc", "property": "altermagnetism and spin splitting", "method": {"name": "r²SCAN", "program": "dft", "known_error": "Its classing of a given order agreed with a second analysis for all 137 antiferromagnets in our tests, so it is as sure as the calculated order and structure."}, "notes": ["The remaining notes are on the crystal's structure and ground state.", "r²SCAN puts the magnetic metals Cr, Fe and Co too low in energy beside many of their compounds, so one that has been made can seem unstable, most of all where that element is among its competing phases.", "r²SCAN can give a metal moments that are too large, or that the real one lacks, and can choose the wrong order."], "structure": {"cell": {"a": 4.857, "c": 8.087}, "sites": [["Nb", "4f", "1/3", "2/3", 0.0619], ["Fe", "6h", 0.8293, 0.6586, 0.25], ["Zn", "2a", 0, 0, 0]], "relaxed_in": "r²SCAN", "starting_structure": "a calculated one from the Alexandria database"}, "values": {"is_altermagnet": false, "largest_spin_moment_within_a_sphere_μB": 2.39, "best_other_order_less_best_altermagnet_meV_per_magnetic_atom": -261}, "ground_state": {"method": "r²SCAN", "program": "dft", "energy_above_hull_meV_per_atom": 22, "magnetic_order": "antiferromagnetic"}, "notes_on_the_results": {"notes": ["In the calculated order, spins are parallel out to 4.21 Å, and opposed in all of the Fe–Fe pairs at 4.29 Å and in none at 4.86 Å. The real crystal's pattern can be another.", "It isn't an altermagnet, since an inversion takes one spin's atoms to the other's, which makes the two spins' bands the same at every k-point. Of the orders that were searched, the best altermagnet lies 261 meV per Fe higher. That compares the best order of each sort on the structure and k-points of the search's rougher runs, and so leaves out what each gains by relaxing."]}}